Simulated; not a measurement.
{"formula": "InPO4", "space_group": "Cmcm", "property": "vacancy", "of": {"defect": "In vacancy", "charge": 0}, "method": {"name": "r²SCAN supercell, relaxed in a fixed cell", "program": "dft", "known_error": "In 25 pure metals the vacancy's energy was 0.3 eV from the measured one on average and up to 1.1 eV off, and five vacancies other than O's in compounds with a gap were 0.2 to 1.1 eV too low; no alloy or metallic compound was checked, and of magnetic compounds only two oxides, whose O vacancies were 0.3 and 0.9 eV too high."}, "notes": ["It is in a supercell of 96 atoms that repeats every 10.7 Å.", "In the compound the chemical potential of In is at most its element's, and wherever it is lower, the vacancy costs less by as much.", "Only the neutral defect was calculated, though in a crystal with a gap a charged one may cost less.", "The remaining notes are on the crystal's structure and ground state.", "The gap in r²SCAN is typically 20 to 30% too narrow, by our tests."], "caution": "Some of these results are doubtful; see the notes after them.", "structure": {"cell": {"a": 5.334, "b": 8.029, "c": 6.813}, "sites": [["In", "4a", 0, 0, 0], ["P", "4c", 0, 0.3528, 0.25], ["O", "8f", 0, 0.2537, 0.0609], ["O", "8g", 0.239, 0.4666, 0.25]], "relaxed_in": "r²SCAN", "starting_structure": "a measured one from the Crystallography Open Database"}, "values": {"formation_energy_with_its_atom_put_in_its_element_eV": 10.0, "the_same_with_no_atom_moved_eV": 10.99, "element_as": "tetragonal In (space group I4/mmm)", "change_of_net_moment_muB": 2.9}, "ground_state": {"method": "r²SCAN", "program": "dft", "energy_above_hull_meV_per_atom": 0, "magnetic_order": "none"}, "notes_on_the_results": {"notes": ["Relaxing moves the nearest atoms: 6 O by 0.06 to 0.18 Å outwards.", "The crystal's gap in r²SCAN is 3.31 eV, and the vacancy leaves 2.0 empty states in it, about 0.8 eV above the valence band, and 1.0 holes in the valence band or near it. Electrons or holes crowd the band of so small a cell, and an estimate of that, 0.04 eV, has been taken off the energy.", "Many real oxides, nitrides and halides trap a hole on one or two anions beside a cation's vacancy, and a functional without exact exchange tends to spread it. So such a vacancy's empty levels may lie much deeper in the gap, and nothing here shows that it is a shallow acceptor.", "A learned potential (PET-OMat) gave DFT its first guess, and found no other low minimum by pushing the atoms around this vacancy. Six further starting structures for DFT had a new bond between two of the vacancy's anions, or one anion moved into the empty site. Those gave no clearly lower form. Also relaxed: the same site from a starting structure with an anion in the empty site, 0.88 eV higher (its largest move is O's 1.43 Å and its shortest new contact is O–O at 1.49 Å)."]}, "run_times": {"this_property": ["The learned potential PET-OMat, relaxations of a supercell with a vacancy (95 atoms, 1 defect position): 2.2 min on 16 vCPUs (AMD EPYC).", "r²SCAN relaxation in a fixed cell, 15 runs (8 k-points): from 25 s (95 atoms, 7 steps) to 2.6 min (95 atoms, spin-polarised, 10 steps) on 16 vCPUs (AMD EPYC), summing to 20 min.", "r²SCAN single point, 27 runs (95 atoms, spin-polarised): from 20 s to 59 s (both of those: 8 k-points) on 16 vCPUs (AMD EPYC), summing to 17 min.", "r²SCAN single point, 2 runs (12 atoms): 7 s (64 k-points) and 8 s (128 k-points) on 4 vCPUs (AMD EPYC).", "Together these used 11 vCPU-hours.", "Its runs, timed or not, include those on the perfect crystal, but not any shared ones behind its element's energy."]}}